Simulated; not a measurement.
{"formula": "Ti4CoNi", "space_group": "F-43m", "property": "a calculation that gave no result", "of": {"calculation": "magnetocrystalline anisotropy", "settings": {"functional": "r2SCAN", "self-consistent": false}}, "method": {"name": "magnetocrystalline anisotropy, for the crystal as relaxed in r²SCAN", "program": "dft"}, "notes": ["The remaining notes are on the crystal's structure and ground state.", "r²SCAN puts the magnetic metals Cr, Fe and Co too low in energy beside many of their compounds, so one that has been made can seem unstable, most of all where that element is among its competing phases."], "caution": "The crystal's structure or ground state is in some doubt; see the notes after the results.", "structure": {"cell": {"a": 11.207}, "sites": [["Ti", "16e", 0.1174, 0.1174, 0.1174], ["Ti", "24f", 0.3132, 0, 0], ["Ti", "24g", 0.5633, 0.25, 0.25], ["Co", "16e", 0.9009, 0.9009, 0.9009], ["Ni", "16e", 0.3361, 0.3361, 0.3361]], "relaxed_in": "r²SCAN", "starting_structure": "a calculated one from the Materials Project"}, "ground_state": {"method": "r²SCAN", "program": "dft", "energy_above_hull_meV_per_atom": 21, "magnetic_order": "ferrimagnetic", "kind_of_order_is_decided_in_this_method": false}, "notes_on_the_results": {"notes": ["The anisotropy is not settled, since the spins' response to spin–orbit coupling could not be solved.", "The remaining notes are on the crystal's structure and ground state.", "Another structure of this formula, one from OQMD in space group P4/mmm, lies 13 meV per atom below the crystal.", "The magnetic order is undecided, since the lowest states are too close to rank with confidence. DFT often gives a metal weak moments that the real one lacks, so this one's may not be real."]}, "run_times": {"this_calculation": ["r²SCAN single point with force-theorem magnetic anisotropy, stopped by an error (24 atoms, 5×5×5 k-mesh, spin-polarised): 4.0 min on 16 vCPUs (Intel Xeon)."]}}